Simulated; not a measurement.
{"formula": "Ag2InGaTe4", "space_group": "I-4", "property": "point defect", "of": {"defect": "Mg on In's site"}, "method": {"name": "HSE06 supercell at one k-point, with the atoms held where r²SCAN+rVV10 left them after a search in PBEsol, and corrected for its size", "program": "VASP 6.6.1, with our DFT code for the band gap and the permittivities, and pydefect 0.10.1 for the correction", "known_error": "Only two deep acceptors' levels were checked, which were 0.06 and 0.13 eV deeper than measured."}, "notes": ["Charges from +1 to −1 were calculated, in a supercell of 48 atoms whose images lie 11.9 Å apart. There, at one mean-value k-point, away from Γ, VASP relaxed eight defect structures with PBEsol, and then, with r²SCAN+rVV10, the best at each charge that the defect held. A relaxation stops, often at its first step in the second functional, once it is predicted to gain under 4 meV more in the first or 8 meV in the second, and that gain is counted. One that runs out of steps may have up to 50 meV left. The size correction (after Kumagai and Oba) uses a static permittivity of 11.9 to 12.5 by axis.", "Only the nearest neighbours are listed, so longer bonds may be left out.", "A shallow level's depth isn't the hybrid's own, since the model takes its mass and permittivity from the study in r²SCAN.", "The remaining notes are on the crystal's structure and ground state.", "r²SCAN+rVV10 puts Cu's and Ag's filled d levels too high, so such a compound's gap is typically 0.6 to 1.1 eV too narrow, and can close.", "With spin–orbit coupling a gap in r²SCAN+rVV10 is usually too narrow, so it needn't be nearer the real one than the gap without."], "caution": "Some of these results are doubtful; see the notes after them.", "values": {"host_band_gap_eV": 1.13, "stable_charges": [0, -1], "transition_levels": [{"charges": "0/-1", "above_valence_band_eV": 0.04, "below_conduction_band_eV": 1.09, "kind": "shallow acceptor"}]}, "structure": {"cell": {"a": 6.398, "c": 12.418}, "sites": [["Ag", "2a", 0, 0, 0], ["Ag", "2c", 0, 0.5, 0.25], ["In", "2b", 0, 0, 0.5], ["Ga", "2d", 0, 0.5, 0.75], ["Te", "8g", 0.2373, 0.2573, 0.8697]], "relaxed_in": "r²SCAN+rVV10", "starting_structure": "a calculated one from the Materials Project"}, "ground_state": {"method": "r²SCAN+rVV10", "program": "our DFT code", "energy_above_hull_meV_per_atom": 2, "magnetic_order": "none"}, "notes_on_the_results": {"notes": ["VASP then ran HSE06 on two of the defect's structures and on the perfect cell, with the atoms held. Those are the states that were stable in r²SCAN or might become so, and the hybrid hasn't tested any other charge. The valence-band top is the perfect cell's highest level, moved by r²SCAN's step from its k-point to the true top, and the gap of 1.1 eV is HSE06's by our DFT code. These values leave out spin–orbit coupling, which narrows the ground state's gap by 0.19 eV.", "As the Fermi level rises through the gap, the defect's charge goes from 0 to −1. (0/−1) is shallow: no deeper state of its hole was found, and a hydrogen-like model with a calculated band mass of 0.44 free-electron masses binds it by roughly 0.041 eV. No positive state was found to be stable in the gap.", "Counting from the valence-band top, the study from r²SCAN+rVV10's energies, in the same gap, has (0/−1) shallow, about 0.041 eV from the valence-band top by a hydrogen-like model.", "At a charge of −1, it has 4 Te at 2.76 Å, where In had 4 Te at 2.80 Å.", "In HSE06 some of the charge is in a band at a charge of 0, so that state is left out.", "These further numbers aren't settled. A state at a charge of 0 isn't counted, since some of the charge is in a band. If it is counted, then by HSE06's own states, at 0 and −1, (0/−1) lies 0.02 eV above the valence-band top. The energy of so spread a hole depends on the cell. At its one k-point, the perfect crystal's highest filled level lies 0.22 eV below the valence-band top, and the hole gains up to 0.09 eV by exchange with itself."]}, "run_times": {"this_property": ["Our DFT code, r²SCAN single point, 2 runs (8 atoms): 10 s (36 k-points) and 18 s (144 k-points) on 4 vCPUs (AMD EPYC).", "Our DFT code, r²SCAN single point with band energies, 3 runs (8 atoms): from 9 s (75 k-points, bands at 4 k-points) to 27 s (5×5×5 k-mesh, bands at 80 k-points) on 4 vCPUs (AMD EPYC), summing to 49 s.", "Our DFT code, HSE06 single point, 2 runs (8 atoms, 75 k-points): 35 to 38 s each on 16 vCPUs (AMD EPYC).", "Our DFT code, r²SCAN DFPT Γ-point phonons, permittivity and Born charges with their ground state (8 atoms, 144 k-points, further k-points of its own for the field's response): 1.9 min on 16 vCPUs (AMD EPYC).", "pydefect, finite-size charge corrections, 8 runs: 2 to 3 s each on 4 vCPUs (AMD EPYC), summing to 22 s.", "Its runs, timed or not, include those on the perfect crystal, and the semilocal search for the defect's structures."]}}